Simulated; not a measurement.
{"formula": "BaAg2BSe4", "space_group": "I-42m", "property": "optical response and colour of a metal", "method": {"name": "r²SCAN", "program": "dft", "known_error": "In our tests on 21 metals, its reflectance near 633 nm missed the measured one by 4 percentage points in the median, but by 19 to 28 in copper, TiN and AuAl₂, and in an earlier test by 38 in VN."}, "notes": ["The spectrum is that of independent particles, without local fields or spin–orbit coupling. The free electrons' damping isn't calculated, but taken as 0.1 eV. The transitions between bands are smeared by 0.1 eV, and their lifetimes, which would smooth peaks and dips, are left out.", "A reflectance is a flat surface's at normal incidence, and the colour is that of its mirror reflection in daylight. They and ε are means over polarisations. The film is free-standing and has that mean ε, and the sunlight is AM1.5G. The sphere is far smaller than the wavelength, and a value for a range is a mean over photon energy. The dip is the lowest clear local minimum from 390 to 750 nm, and its place is only rough.", "r²SCAN puts the filled d bands of Ag too high, so any transitions from them begin too low, in a true metal by some tenths of an eV.", "The lowest plasmon is taken as the first energy at which ε₁ rises through zero with an ε₂ under 2, or under 5 if that zero is sharp. The strongest peak of energy loss can lie far higher. Over 8 eV ε₁ often grazes zero, so the plasmon can be many eV wide, and another zero could have counted. Its energy hasn't been tested against measurement."], "structure": {"cell": {"a": 6.865, "c": 8.007}, "sites": [["Ag", "4d", 0, 0.5, 0.25], ["Ba", "2a", 0, 0, 0], ["B", "2b", 0, 0, 0.5], ["Se", "8i", 0.1785, 0.1785, 0.3603]], "relaxed_in": "r²SCAN", "starting_structure": "a calculated one from the Alexandria database"}, "values": {"unscreened_plasma_energy_of_free_electrons_eV": 2.24, "polarisation_of_plasmon_and_onset": "none, as they are those of the mean ε", "lowest_plasmon_eV": 14.01, "interband_onset_eV": null, "reflectance_percent": {"450 nm": 22, "550 nm": 15, "633 nm": 11, "650 nm": 11}, "permittivity_at_633_nm": {"ε1": 3.5, "ε2": 1.2}, "dip_in_reflectance": {"wavelength_nm": 650, "reflectance_percent": 11}, "interband_ε2": {"0.5 eV": 17, "0.75 eV": 14, "1 eV": 6.0, "1.25 eV": 3.2, "1.5 eV": 3.0, "2 eV": 1.0, "3 eV": 2.0, "5 eV": 5.8}, "colour_CIELAB": {"L*": 45, "a*": -2, "b*": -14, "C*": 14}, "sunlight_absorbed_by_an_opaque_piece_percent": 75, "daylight_through_a_10_nm_film_percent": 88, "width_of_hyperbolic_range_eV": 0.0, "absorption_of_a_small_sphere_in_water_um2_per_um3": {"400 to 700 nm": 3.4, "700 to 1350 nm": 14}, "mean_interband_ε2_from_800_to_2500_nm": 8.3}, "ground_state": {"method": "r²SCAN", "program": "dft", "energy_above_hull_meV_per_atom": 4, "magnetic_order": "none"}, "notes_on_the_results": {"notes": ["The free electrons' plasma energy is 2.24 eV (2.3 across c and 2.2 along c). The mean ε₁ first rises through zero at 1.23 eV, but with an ε₂ of 3.6 that is too damped to count as a plasmon. With such a loss a zero counts only if its width is under a fifth of its energy, and this one's width is 0.49 eV. The lowest zero that is sharp, or has little loss, is the plasmon at 14.01 eV. By axis, the lowest plasmons are: none under 8 eV (a zero at 1.22 eV is too damped) across c and 1.23 eV along c.", "Up to 8 eV, the mean ε₂ of the transitions between bands has local peaks of 17 at 0.6 eV, 7.8 at 4.6 eV and 8.2 at 5.9 eV. It is already over 1 at 0.3 eV, the lowest energy that is looked at, so no onset is given. But it falls under 1 higher up. Counting only energies below 5 eV, it stays there longest from 2.01 eV, and that stretch ends at 2.68 eV. A clear window, in which it stays under 1 just above the plasmon, is looked for only where the plasmon lies under 5 eV.", "Between 0.5 and 5 eV, a small sphere of it in water absorbs with its most prominent peak at 1.12 eV, where its cross-section for each volume is 22 μm² per μm³ and ε is −1.2 + 3.3i for the polarisation that absorbs most. By 5 eV that cross-section has risen further, to 31. The sphere's plasmon needs ε₁ near −3.5 and a small ε₂.", "From 7.07 eV to 7.35 eV, ε₁ is negative for one polarisation and positive for another, and that is the widest of several such stretches. But to count as hyperbolic it has to be larger in size than ε₂ in both, and no such range is 0.05 eV wide. Within that stretch it comes nearest at 7.27 eV, where ε is −0.20 + 5.3i across c and 0.28 + 6.6i along c."]}, "run_times": {"this_property": ["r²SCAN single point with independent-particle optics (8 atoms, 7×7×7 k-mesh, 59 empty bands, k·p interpolation between the k-points): 12 min on 4 vCPUs (AMD EPYC)."]}}